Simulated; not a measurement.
{"material": "amorphous Y₀.₉B₀.₁O₁.₅ on GaN", "family": "amorphous insulators on GaN and silicon carbide", "design": {"channel": "GaN", "host": "Y", "guest": "B", "share": 0.1, "nitrogen": 0}, "what": "one cell of amorphous Y₀.₉B₀.₁O₁.₅", "formula": "Y36B4O60", "method": "Quenched from the melt with the learned potential PET-MAD, which also gave the vibrations, and relaxed with its cell in r²SCAN (our DFT code). The gap with vibrations is from one snapshot, so its difference from the gap at rest is noisy. A gap is at Γ. It passes over one filled level for every 20 anions, and up to as many empty ones that are spread over fewer than ten atoms. The optical permittivity is from r²SCAN in VASP.", "check_against_measurements": {"summary": "Barriers for holes were compared with 18 photoemission values from three groups, mostly of simple oxides on GaN. A change of insulator within one group's values was 0.63 eV off, against 1.03 eV for predicting no change, but among the metal oxides alone it was hardly better than predicting no change. Barriers for electrons failed the same check (1.6 eV off, no better than no change), and oxynitrides, the interface's own dipole and the other properties are unchecked.", "properties": {"barrier for holes": {"bar": "missed, with an error in a change of 0.63 eV, where 0.5 was allowed and predicting no change gives 1.03", "least_change_taken_as_resolved": "0.65 eV"}}, "failed": {"barrier for electrons": "an error in a change of 1.63 eV, against a bar of 0.50 and 1.60 for predicting no change"}}, "known_limit": "Against 12 measured cases on GaN and SiC, ten of this method's conduction edges were within about 0.8 eV, as often high as low. MgO's was about 3 eV too low, and that of an oxide of Al and Ti 1.5 eV too high. So a change in the barrier for electrons between insulators was no better than predicting none.", "caveats": ["By our own rule, a cell is partly crystallised if its cations' strongest Bragg peak is over half a perfect crystal's. Glassy ones have 0.15 to 0.4 of it, and some lie between.", "The hybrid's gaps of these glasses can miss those of real films by about 2 eV either way. Silica's is 9.9 eV against a measured 8.9 (Afanas'ev and Stesmans, 2000), and MgO's barriers on GaN are 2.3 eV for holes and 0.1 for electrons, against a measured 1.2 and 2.8 (Supardan and colleagues, 2019)."], "quench_ps": 13.8, "partly_crystallised": false, "density_g_cm3": 4.771, "optical_permittivity_zz": 3.622, "gap_ev": {"r2scan": 4.056, "hse06": 5.069, "dielectric_dependent_pbe0": 6.037, "dielectric_dependent_pbe0_with_vibrations": 5.999}, "cations": {"B": {"anions_around": 3.0, "median_bond_angstrom": 1.387}, "Y": {"anions_around": 6.139, "median_bond_angstrom": 2.286}}, "largest_force_left_ev_angstrom": 0.041, "structure_from_learned_potential": {"lattice_angstrom": [[11.361, 0.0, 0.0], [0.0, 11.361, 0.0], [0.0, 0.0, 11.361]], "sites_fractional": [["B", 0.7412, 0.4853, 0.2037], ["Y", 0.2965, 0.2909, 0.0734], ["B", 0.7884, 0.1454, 0.4498], ["Y", 0.4158, 0.9977, 0.2448], ["Y", 0.8364, 0.6354, 0.9554], ["O", 0.937, 0.4436, 0.982], ["O", 0.4795, 0.3285, 0.0483], ["Y", 0.9105, 0.1881, 0.6824], ["O", 0.3028, 0.907, 0.6009], ["O", 0.6796, 0.1611, 0.0033], ["O", 0.7251, 0.3886, 0.1317], ["O", 0.2285, 0.3865, 0.5649], ["O", 0.2312, 0.9804, 0.3253], ["Y", 0.8784, 0.9256, 0.4457], ["O", 0.7726, 0.8104, 0.0944], ["O", 0.046, 0.9332, 0.5251], ["O", 0.5176, 0.8476, 0.1502], ["O", 0.4536, 0.3366, 0.7909], ["Y", 0.1205, 0.0761, 0.8973], ["O", 0.7278, 0.3604, 0.8666], ["Y", 0.0435, 0.4414, 0.8196], ["O", 0.2905, 0.0869, 0.8112], ["B", 0.9692, 0.8807, 0.8945], ["O", 0.06, 0.6992, 0.2523], ["Y", 0.9395, 0.5963, 0.38], ["O", 0.8102, 0.7606, 0.3631], ["Y", 0.7031, 0.7017, 0.5256], ["Y", 0.2857, 0.2521, 0.6977], ["O", 0.979, 0.955, 0.9909], ["O", 0.8295, 0.5679, 0.179], ["O", 0.3599, 0.4715, 0.3112], ["O", 0.3666, 0.7671, 0.8359], ["O", 0.0743, 0.8709, 0.8261], ["Y", 0.627, 0.2066, 0.8028], ["O", 0.554, 0.0616, 0.6922], ["Y", 0.2057, 0.5782, 0.5459], ["Y", 0.4214, 0.8085, 0.4892], ["Y", 0.5525, 0.1313, 0.5065], ["O", 0.2817, 0.7107, 0.3861], ["O", 0.5887, 0.0623, 0.1986], ["Y", 0.0466, 0.3323, 0.4816], ["O", 0.7431, 0.0481, 0.51], ["O", 0.6627, 0.5977, 0.837], ["O", 0.9018, 0.401, 0.3543], ["O", 0.717, 0.2845, 0.6308], ["Y", 0.5923, 0.459, 0.9711], ["Y", 0.1998, 0.051, 0.5195], ["Y", 0.7038, 0.9215, 0.7405], ["O", 0.6123, 0.5337, 0.5929], ["O", 0.5624, 0.7998, 0.6441], ["Y", 0.4941, 0.526, 0.4276], ["O", 0.9518, 0.3758, 0.6629], ["O", 0.6702, 0.5062, 0.3017], ["Y", 0.1899, 0.7091, 0.9041], ["O", 0.1963, 0.1225, 0.0647], ["O", 0.9621, 0.2287, 0.1421], ["O", 0.8664, 0.8334, 0.8505], ["O", 0.561, 0.7056, 0.3935], ["O", 0.5944, 0.6146, 0.0782], ["Y", 0.4968, 0.6319, 0.7284], ["Y", 0.2323, 0.5878, 0.23], ["Y", 0.7337, 0.3805, 0.4535], ["O", 0.0137, 0.7031, 0.9943], ["O", 0.4168, 0.5223, 0.8823], ["O", 0.7856, 0.0903, 0.7917], ["O", 0.9064, 0.5879, 0.7838], ["Y", 0.955, 0.8166, 0.1407], ["Y", 0.6609, 0.9699, 0.0516], ["Y", 0.0897, 0.1047, 0.227], ["Y", 0.9824, 0.7421, 0.6875], ["O", 0.1421, 0.6062, 0.745], ["O", 0.1119, 0.4948, 0.3839], ["O", 0.9018, 0.1776, 0.4756], ["O", 0.3607, 0.1722, 0.5407], ["O", 0.5717, 0.9014, 0.8949], ["O", 0.3898, 0.6168, 0.5727], ["O", 0.2609, 0.3743, 0.8675], ["O", 0.1499, 0.2099, 0.3758], ["O", 0.715, 0.2005, 0.3729], ["Y", 0.4079, 0.943, 0.7583], ["Y", 0.6611, 0.7174, 0.227], ["B", 0.3772, 0.4125, 0.8496], ["Y", 0.9888, 0.4113, 0.1706], ["O", 0.9846, 0.9492, 0.2771], ["O", 0.0489, 0.6936, 0.5143], ["O", 0.2901, 0.6915, 0.0695], ["O", 0.5287, 0.3269, 0.4279], ["O", 0.3858, 0.1993, 0.2325], ["O", 0.8264, 0.5532, 0.5299], ["Y", 0.4653, 0.7382, 0.0057], ["Y", 0.1305, 0.8238, 0.3816], ["O", 0.0024, 0.2246, 0.8609], ["Y", 0.3271, 0.3, 0.39], ["Y", 0.7656, 0.4734, 0.7094], ["Y", 0.85, 0.2552, 0.9844], ["Y", 0.5847, 0.2442, 0.1882], ["O", 0.1093, 0.1752, 0.639], ["O", 0.1751, 0.4233, 0.1342], ["O", 0.4827, 0.9773, 0.4162], ["O", 0.8211, 0.8277, 0.6109]]}, "structure_after_r2scan": {"lattice_angstrom": [[11.26, 0.228, 0.118], [0.228, 11.468, 0.249], [0.118, 0.249, 11.343]], "sites_fractional": [["B", 0.7387, 0.484, 0.2044], ["Y", 0.2985, 0.2872, 0.0713], ["B", 0.7897, 0.15, 0.4542], ["Y", 0.4201, 0.0022, 0.2465], ["Y", 0.8381, 0.6393, 0.9547], ["O", 0.9369, 0.4461, 0.9802], ["O", 0.4816, 0.3239, 0.0439], ["Y", 0.9113, 0.1919, 0.6901], ["O", 0.2993, 0.9051, 0.6032], ["O", 0.6864, 0.1619, 0.0083], ["O", 0.7229, 0.3906, 0.1336], ["O", 0.2278, 0.3835, 0.5659], ["O", 0.234, 0.9779, 0.3295], ["Y", 0.8718, 0.9203, 0.4402], ["O", 0.7721, 0.8065, 0.0881], ["O", 0.0396, 0.9323, 0.5195], ["O", 0.5173, 0.8545, 0.1492], ["O", 0.4473, 0.3246, 0.7809], ["Y", 0.1223, 0.0734, 0.9075], ["O", 0.7215, 0.3617, 0.8702], ["Y", 0.0474, 0.4447, 0.8164], ["O", 0.2896, 0.0796, 0.814], ["B", 0.9721, 0.8808, 0.888], ["O", 0.0613, 0.701, 0.2508], ["Y", 0.9393, 0.5969, 0.3782], ["O", 0.8069, 0.7609, 0.3577], ["Y", 0.6995, 0.7018, 0.526], ["Y", 0.2846, 0.2427, 0.6961], ["O", 0.9767, 0.9519, 0.9841], ["O", 0.8252, 0.5659, 0.175], ["O", 0.3641, 0.4763, 0.3182], ["O", 0.3699, 0.7671, 0.8361], ["O", 0.08, 0.8675, 0.8236], ["Y", 0.6273, 0.2112, 0.8015], ["O", 0.5543, 0.0676, 0.6908], ["Y", 0.205, 0.5753, 0.5431], ["Y", 0.4143, 0.8071, 0.4863], ["Y", 0.5489, 0.1274, 0.5027], ["O", 0.28, 0.7076, 0.3847], ["O", 0.5994, 0.056, 0.2019], ["Y", 0.0478, 0.334, 0.4847], ["O", 0.7488, 0.0505, 0.5146], ["O", 0.6583, 0.6011, 0.8411], ["O", 0.9059, 0.4047, 0.3513], ["O", 0.7253, 0.292, 0.6408], ["Y", 0.5881, 0.4649, 0.9763], ["Y", 0.1944, 0.0485, 0.5191], ["Y", 0.7053, 0.927, 0.7342], ["O", 0.6112, 0.5363, 0.5998], ["O", 0.5555, 0.8028, 0.6416], ["Y", 0.4942, 0.5243, 0.4362], ["O", 0.9566, 0.3794, 0.6676], ["O", 0.6686, 0.5039, 0.3041], ["Y", 0.1943, 0.7034, 0.9016], ["O", 0.2024, 0.1184, 0.0715], ["O", 0.9667, 0.234, 0.1451], ["O", 0.8702, 0.8371, 0.8444], ["O", 0.559, 0.7038, 0.3948], ["O", 0.5867, 0.6182, 0.0818], ["Y", 0.4916, 0.6341, 0.7306], ["Y", 0.2339, 0.5881, 0.2295], ["Y", 0.7387, 0.3781, 0.4573], ["O", 0.0152, 0.6995, 0.9954], ["O", 0.4117, 0.5086, 0.8718], ["O", 0.784, 0.0852, 0.7901], ["O", 0.906, 0.5935, 0.7802], ["Y", 0.9538, 0.8178, 0.137], ["Y", 0.664, 0.9711, 0.0462], ["Y", 0.0906, 0.1059, 0.2334], ["Y", 0.9866, 0.7476, 0.6854], ["O", 0.1444, 0.607, 0.7426], ["O", 0.1143, 0.4947, 0.384], ["O", 0.8951, 0.1944, 0.4841], ["O", 0.3552, 0.1646, 0.5378], ["O", 0.5718, 0.9064, 0.893], ["O", 0.3856, 0.6184, 0.5762], ["O", 0.2563, 0.3669, 0.8661], ["O", 0.1498, 0.2111, 0.3759], ["O", 0.715, 0.2028, 0.3729], ["Y", 0.4114, 0.941, 0.7513], ["Y", 0.659, 0.715, 0.2264], ["B", 0.3735, 0.402, 0.8409], ["Y", 0.9917, 0.4138, 0.1689], ["O", 0.9844, 0.9487, 0.2709], ["O", 0.0442, 0.6934, 0.5099], ["O", 0.2917, 0.6937, 0.0676], ["O", 0.5247, 0.3262, 0.4435], ["O", 0.3936, 0.2009, 0.2366], ["O", 0.8235, 0.5481, 0.5259], ["Y", 0.4672, 0.7521, 0.007], ["Y", 0.1278, 0.8241, 0.3764], ["O", 0.001, 0.2217, 0.867], ["Y", 0.327, 0.3039, 0.3905], ["Y", 0.768, 0.4771, 0.7131], ["Y", 0.8501, 0.2628, 0.9909], ["Y", 0.5923, 0.237, 0.1847], ["O", 0.1068, 0.1725, 0.6388], ["O", 0.1824, 0.4228, 0.1384], ["O", 0.4859, 0.9747, 0.4181], ["O", 0.8171, 0.8227, 0.606]]}, "run_times": ["r²SCAN and HSE06 on the channel's crystal in our DFT code (4 atoms): 11 s on 16 vCPUs (Intel Xeon).", "melt, quench and vibrations of the glass with PET-MAD, 6 runs (100 atoms): 1,810 to 1,949 s each on 4 vCPUs (AMD EPYC).", "r²SCAN relaxation of the glass in our DFT code, 6 runs (100 atoms): 137 to 576 s each on 16 vCPUs (Intel Xeon).", "levels of the glass in our DFT code, once with HSE06 and twice with dielectric-dependent PBE0, 6 runs (100 atoms): 255 to 721 s each on 16 vCPUs (Intel Xeon).", "melt and quench of the insulator on the channel with PET-MAD, 10 runs (282 atoms): 1,181 to 2,729 s each on 16 vCPUs (AMD EPYC).", "r²SCAN relaxation of the stack in our DFT code, 10 runs (372 atoms): 343 to 1,846 s each on 16 vCPUs (Intel Xeon)."]}